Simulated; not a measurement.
{"formula": "C10H7F3N2O2", "space_group": "P2_1", "property": "band gap", "method": {"name": "HSE06, without phonons or spin–orbit coupling, but for the values that name the coupling", "program": "dft", "known_error": ""}, "notes": ["Coordinates of k are in the reciprocal axes of the conventional cell."], "structure": {"cell": {"a": 7.837, "b": 6.558, "c": 9.986, "beta": 94.39}, "sites": [["C", "2a", 0.0627, 0, 0.3384], ["C", "2a", 0.2275, 0.8293, 0.0632], ["C", "2a", 0.2406, 0.8631, 0.9272], ["C", "2a", 0.2482, 0.947, 0.3052], ["C", "2a", 0.2659, 0.9852, 0.1556], ["C", "2a", 0.2914, 0.0528, 0.8824], ["C", "2a", 0.2738, 0.7306, 0.3355], ["C", "2a", 0.3153, 0.1762, 0.1107], ["C", "2a", 0.3279, 0.209, 0.9742], ["C", "2a", 0.3673, 0.0785, 0.3998], ["H", "2a", 0.2125, 0.741, 0.8562], ["H", "2a", 0.1878, 0.6807, 0.097], ["H", "2a", 0.3026, 0.0788, 0.7764], ["H", "2a", 0.3437, 0.3002, 0.1806], ["H", "2a", 0.3677, 0.3573, 0.9399], ["H", "2a", 0.3306, 0.2383, 0.395], ["H", "2a", 0.3708, 0.0227, 0.5029], ["O", "2a", 0.3706, 0.7237, 0.6403], ["O", "2a", 0.3963, 0.3965, 0.661], ["N", "2a", 0.291, 0.5592, 0.3573], ["N", "2a", 0.452, 0.5654, 0.6379], ["F", "2a", 0.0501, 0.388, 0.7364], ["F", "2a", 0.0302, 0.1966, 0.3135], ["F", "2a", 0.0401, 0.9644, 0.468]], "relaxed_in": "r²SCAN+rVV10", "starting_structure": "a measured one from the Crystallography Open Database"}, "values": {"band_gap_eV": 3.86, "gap_type": "direct", "valence_top_at": "zone-boundary point k = (0, 0, 0.5)", "conduction_bottom_at": "zone-boundary point k = (0, 0, 0.5)", "least_direct_gap_eV": 3.86, "band_gap_with_spin_orbit_eV": 3.86}, "ground_state": {"method": "r²SCAN+rVV10", "program": "dft", "energy_above_hull_meV_per_atom": 446, "band_gap_eV": 2.91, "magnetic_order": "none"}, "notes_on_the_results": {"notes": ["The valence bands are as high at Γ, to within 0.01 eV.", "Spin–orbit coupling doesn't change the gap in r²SCAN on this structure, and so is taken not to change HSE06's.", "The remaining notes are on the crystal's structure and ground state.", "Its volume ends 9% smaller than in the measured structure from which it began. The calculation leaves out thermal and zero-point expansion."]}, "run_times": {"this_property": ["HSE06 single point with band energies (48 atoms, 18 k-points, bands at 7 k-points): 45 s on 16 vCPUs (AMD EPYC).", "r²SCAN single point (48 atoms, 18 k-points): 24 s on 4 vCPUs (AMD EPYC).", "r²SCAN single point (48 atoms, 72 k-points): 20 s on 16 vCPUs (AMD EPYC).", "r²SCAN single point with band energies, 2 runs (48 atoms, 18 k-points): 14 s (bands at 26 k-points) and 29 s (bands at 70 k-points) on 16 vCPUs (AMD EPYC).", "r²SCAN+SOC single point with band energies (48 atoms, 18 k-points, with a search for the band edges over many further k-points): 2.1 min on 16 vCPUs (AMD EPYC).", "Together these used 63 vCPU-minutes.", "Of these, the runs added for a study of the band edges with spin–orbit coupling (methods run: r²SCAN, r²SCAN+SOC) used 51 vCPU-minutes.", "A calculation may also rest on runs that weren't added for it."]}}